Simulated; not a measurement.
{"title": "On LiF(100), one Li atom takes 1 NMe₂ in exchange for the surface's halide", "sort": "ligand exchange", "process": "A model of a step in thermal atomic layer etching. Materials and reagents are varied systematically, so this pair needn't be a known or workable etch.", "surface": "LiF(100). The reacting atom is one of the top Li atoms, chosen for its low coordination. It starts with 5 F as neighbours, of which no F is terminal.", "notation": "Each energy is that of its equation's right side less the left, so it's negative where energy is released. What isn't in square brackets is a gas. NMe₂ is dimethylamide.", "series": [{"series": "On fluorides and fluorinated surfaces, a metal atom takes 1 NMe₂ in exchange for the surface's halide", "what_changes": "the surface", "here": "LiF(100)"}, {"series": "On LiF(100), one Li atom takes 1 of an anionic ligand in exchange for the surface's halide", "what_changes": "the ligand", "here": "NMe₂"}, {"series": "On fluorides and fluorinated surfaces, a metal atom takes as many NMe₂ as its valence", "what_changes": "the surface", "here": "LiF(100)"}], "method": {"slab": "The slab was cut from the crystal, at r²SCAN+rVV10's lattice, as a stoichiometric and nonpolar one whose ending the learned potential PET-MAD chose. Both its sides were relaxed in r²SCAN+rVV10 before its lowest atoms were held. For this record DFT relaxed all but the 60 held atoms of the slab's 150 (Li₇₅F₇₅), in a periodic cell of 11.58 by 11.58 Å at 118° (1.18 nm²) that is 27.5 Å high.", "dft": "Plane-wave PAW DFT in our DFT code, with a cutoff of 570 eV (around which the plane waves fade out), the Γ point alone, Gaussian smearing of 0.02 eV and a dipole correction. Each gas is one molecule in a box, at the same cutoff. Structures were converged on r²SCAN+rVV10's own forces, to 0.03 eV/Å unless a doubt says otherwise, by our optimiser, in which a learned potential only chooses the next point. Each energy is then a single point with a search for lower electronic states, magnetic ones included. The values in HSE06-D3(BJ), rev-vdW-DF2, RPBE and ωB97M-V are such single points on r²SCAN+rVV10's structures, and not those methods' own minima or saddles. RPBE has no dispersion term, so can put a state that dispersion binds, as it does a large adsorbed molecule, far too high.", "search": "Each changed surface was searched with the potential PET-MAD-S 1.6, learned from r²SCAN without spin, with D3(BJ) added, in 144 to 480 relaxations from random starts, short hot dynamics, ligands placed anew and hops of anions. Only forms in which every ligand is whole and bonded to the reacting atom, and no other metal atom has moved by over 1.6 Å, were counted. Those counts include a deeper search, from new starts and with more moves of anions, for the surface without its Li atom and 1 F. The vacancy was also searched without the limit on moves, which gained 0.1 eV at most. Molecules' shapes and spins were searched with the learned potential OrbMol-v2. DFT relaxed the lowest one or few of each, and its own lowest is given. A lower form may exist.", "crystal": "The bulk crystal is LiF in the space group Fm-3m, relaxed in r²SCAN+rVV10, with a 9×9×9 mesh of k-points."}, "known_errors": ["This sort missed our check against the temperatures at which chlorosilanes and TiCl₄ begin to etch fluoride powders, which tests only an order. Over 17 cases, the energy of an atom's whole removal from one flat face in r²SCAN+rVV10 put 28 of 38 like pairs (74%) in the measured order, where the mark was 75% and chance gives 50%. Those cases rest on seven slabs, and no other ligand or sort of surface was tested.", "A search with twice the effort and another seed led DFT to a form of one of the changed surfaces over 0.1 eV lower in 11 of 46 repeated cases (by up to 1.33 eV). Those repeats were made without any deeper search. On halides, slabs with 1.5 to 2.1 times the atoms changed 12 cases' energies by 0.076 eV on average (2.1% of their mean size), and by at most 0.22. VASP, on the same structures and where it found the same total moments, changed 26 cases' energies by 0.035 eV on average (1.3% of their mean size), and by at most 0.18. A finer k-mesh changed 24 cases' energies by 0.007 eV on average (0.2% of their mean size), and by at most 0.08.", "With two or more ligands on the atom, one search alone can miss a far lower form. ", "Molecules and crystals passed our check of the changes between like cases, against measured or tabulated enthalpies, which include the vibrations that these energies lack. r²SCAN+rVV10's mean errors, with their shares of the enthalpies' mean size, were 0.17 eV (5%) for 19 sublimations of halides, 0.10 eV (9%) for 13 gaseous dimers and adducts, 0.31 eV (33%) for 9 gas reactions that each exchange two to four F for Cl (half of it from InF₃ alone) and 0.33 eV (35%) for 4 reactions that form gaseous acetylacetonates. In the first two groups its values mostly lie above the enthalpies. On r²SCAN+rVV10's structures the four shares were 4, 8, 50 and 52% in HSE06-D3(BJ); 11, 10, 39 and 46% in rev-vdW-DF2; 43, 42, 41 and 53% in RPBE; 4, 5, 35 and 24% in ωB97M-V.", "Energies are electronic ones, extrapolated to no smearing, with no zero-point, thermal or entropy terms and no spin–orbit coupling. They hold for this slab and coverage, and the slab's size wasn't varied for this case.", "These are differences between minima. No barrier was calculated, nor any decomposition of the ligands, and each gas is the one written molecule, though some would condense or form larger ones."], "values": [{"quantity": "energy to take up the last ligand from its acid", "definition": "[the starting surface] + HNMe₂ → [the surface with 1 NMe₂ on its Li atom and 1 F fewer] + HF", "eV": {"r²SCAN+rVV10": 2.99, "HSE06-D3(BJ)": 2.78, "rev-vdW-DF2": 2.9, "RPBE": 3.16, "ωB97M-V": 2.94}, "agreement": "The 4 methods with dispersion agree on the sign, and span 0.21 eV, or 7% of r²SCAN+rVV10's value. RPBE, without dispersion, has the same sign as r²SCAN+rVV10."}, {"quantity": "energy for the atom to leave with its ligands", "definition": "[the surface with 1 NMe₂ on its Li atom and 1 F fewer] → [the surface without its Li atom and 1 F] + Li(NMe₂)", "eV": {"r²SCAN+rVV10": 2.9, "HSE06-D3(BJ)": 3.11, "rev-vdW-DF2": 2.56, "RPBE": 1.77, "ωB97M-V": 2.86}, "agreement": "The 4 methods with dispersion agree on the sign, and span 0.55 eV, or 19% of r²SCAN+rVV10's value. RPBE, without dispersion, has the same sign as r²SCAN+rVV10."}, {"quantity": "energy for the atom to leave as its plain halide", "definition": "[the starting surface] → [the surface without its Li atom and 1 F] + LiF", "eV": {"r²SCAN+rVV10": 4.18, "HSE06-D3(BJ)": 4.22, "rev-vdW-DF2": 3.79, "RPBE": 3.25, "ωB97M-V": 4.07}, "agreement": "The 4 methods with dispersion agree on the sign, and span 0.43 eV, or 10% of r²SCAN+rVV10's value. RPBE, without dispersion, has the same sign as r²SCAN+rVV10."}, {"quantity": "energy of the whole removal from this site", "definition": "[the starting surface] + HNMe₂ → [the surface without its Li atom and 1 F] + Li(NMe₂) + HF", "eV": {"r²SCAN+rVV10": 5.89, "HSE06-D3(BJ)": 5.89, "rev-vdW-DF2": 5.46, "RPBE": 4.93, "ωB97M-V": 5.8}, "agreement": "The 4 methods with dispersion agree on the sign, and span 0.43 eV, or 7% of r²SCAN+rVV10's value. RPBE, without dispersion, has the same sign as r²SCAN+rVV10."}, {"quantity": "energy of the whole removal from the bulk crystal", "definition": "[one Li atom's share of the bulk crystal] + HNMe₂ → Li(NMe₂) + HF", "eV": {"r²SCAN+rVV10": 4.73, "HSE06-D3(BJ)": 4.79, "rev-vdW-DF2": 4.4, "RPBE": 4.01, "ωB97M-V": 4.66}, "agreement": "The 4 methods with dispersion agree on the sign, and span 0.39 eV, or 8% of r²SCAN+rVV10's value. RPBE, without dispersion, has the same sign as r²SCAN+rVV10."}, {"quantity": "energy to take up the last ligand from another reagent", "definition": "[the starting surface] + Ga(NMe₂)₃ → [the surface with 1 NMe₂ on its Li atom and 1 F fewer] + GaF(NMe₂)₂", "eV": {"r²SCAN+rVV10": 2.25, "HSE06-D3(BJ)": 2.1, "rev-vdW-DF2": 2.21, "RPBE": 2.25, "ωB97M-V": 2.24}, "agreement": "The 4 methods with dispersion agree on the sign, and span 0.15 eV, or 7% of r²SCAN+rVV10's value. RPBE, without dispersion, has the same sign as r²SCAN+rVV10."}, {"quantity": "energy of the whole removal from this site by that reagent", "definition": "[the starting surface] + Ga(NMe₂)₃ → [the surface without its Li atom and 1 F] + Li(NMe₂) + GaF(NMe₂)₂", "eV": {"r²SCAN+rVV10": 5.16, "HSE06-D3(BJ)": 5.21, "rev-vdW-DF2": 4.77, "RPBE": 4.02, "ωB97M-V": 5.1}, "agreement": "The 4 methods with dispersion agree on the sign, and span 0.44 eV, or 9% of r²SCAN+rVV10's value. RPBE, without dispersion, has the same sign as r²SCAN+rVV10."}], "states": {"about": "All of these are r²SCAN+rVV10's, unless a key names another method. An atom's number is its place in the cell, and a bonded neighbour is any atom within about 1.3 times the sum of the covalent radii. A slab's gap and edges are those of the whole thin slab at its k-points, surface states and underside included, so they aren't the material's own. Where a molecule has no bound empty level, its LUMO is a state of its box. The dipole is the whole cell's, and is positive where its positive end is on top. Numbers differ from state to state. Positions are those of the reacting atom, its ligands and their bonded neighbours, or of the atoms around a vacancy, with the vacuum along +z.", "each": [{"state": "the starting surface", "formula": "Li₇₅F₇₅", "bonded_neighbours_Å": {"Li52": "F110 1.95, F129 1.99, F124 1.99, F122 1.99, F123 1.99"}, "bonds_that_tie_it_to_the_surface_Å": {"Li52": [1.95, 1.99, 1.99, 1.99, 1.99]}, "bader_charges_e": {"Li52": 0.92}, "gap_eV": {"r²SCAN+rVV10": 7.77, "HSE06-D3(BJ)": 8.75}, "band_edges_from_the_vacuum_eV": {"r²SCAN+rVV10": {"highest_filled": -8.18, "lowest_empty": -0.41}, "HSE06-D3(BJ)": {"highest_filled": -9.27, "lowest_empty": -0.53}}, "dipole_e_Å": -0.02, "positions_Å": "Li52 5.80 5.79 13.93; F110 5.79 5.79 11.98; F122 6.81 7.50 13.99; F123 4.77 4.09 13.99; F124 7.50 4.77 13.99; F129 4.09 6.81 13.99"}, {"state": "the surface with 1 NMe₂ on its Li atom and 1 F fewer", "formula": "Li₇₅C₂H₆NF₇₄", "other_starts_relaxed_by_dft_lie_higher_by_eV": [0.0, 0.0, 0.0], "bonded_neighbours_Å": {"Li52": "F124 2.01, F122 2.01, F123 2.01, F110 2.15, N150 2.23"}, "bonds_that_tie_it_to_the_surface_Å": {"Li52": [2.01, 2.01, 2.01, 2.15]}, "ligands'_bonds_to_metal_atoms_Å": ["NMe₂: N150–Li52 2.23, N150–Li58 2.41, N150–Li61 2.21, N150–Li62 2.42, C151–Li62 2.41, C152–Li58 2.41, H155–Li62 1.80, H157–Li58 1.80"], "rise_from_its_starting_place_Å": 0.23, "bader_charges_e": {"Li52": 0.91, "N150": -1.3, "sum over the ligands": -0.89}, "gap_eV": {"r²SCAN+rVV10": 3.46, "HSE06-D3(BJ)": 4.04}, "band_edges_from_the_vacuum_eV": {"r²SCAN+rVV10": {"highest_filled": -4.18, "lowest_empty": -0.71}, "HSE06-D3(BJ)": {"highest_filled": -4.85, "lowest_empty": -0.81}}, "dipole_e_Å": -0.21, "positions_Å": "Li52 5.77 5.81 14.16; Li58 5.14 8.56 13.91; Li61 2.41 7.82 14.17; Li62 3.04 5.07 13.91; F110 5.75 5.82 12.02; F122 6.82 7.51 13.96; F123 4.76 4.08 13.96; F124 7.49 4.77 14.02; N150 4.08 6.82 15.20; C151 3.52 5.84 16.14; C152 4.68 7.78 16.14; H153 2.79 6.30 16.84; H154 4.29 5.38 16.78; H155 2.98 5.00 15.70; H156 3.93 8.20 16.84; H157 5.17 8.66 15.70; H158 5.45 7.32 16.78"}, {"state": "HNMe₂", "formula": "C₂H₇N", "bonded_neighbours_Å": {"H1": "N2 1.01"}, "bader_charges_e": {"H1": 0.34, "N2": -1.03}}, {"state": "HF", "formula": "HF", "bonded_neighbours_Å": {"H1": "F2 0.92"}, "bader_charges_e": {"H1": 0.72, "F2": -0.72}}, {"state": "the surface without its Li atom and 1 F", "formula": "Li₇₄F₇₄", "other_starts_relaxed_by_dft_lie_higher_by_eV": [0.29, 0.37], "bonded_neighbours_Å": {"F109": "Li59 1.89, Li22 1.92, Li50 1.93, Li53 1.93, Li51 1.97", "F123": "Li46 1.85, Li73 1.90, Li52 1.90, Li51 1.93", "F121": "Li57 1.85, Li74 1.89, Li73 1.93, Li50 1.95", "F122": "Li61 1.85, Li55 1.89, Li52 1.93, Li53 1.96", "Li59": "F92 1.85, F109 1.89, F112 1.97, F111 1.97, F113 2.01", "Li57": "F130 1.83, F121 1.85, F111 1.93, F126 1.95", "Li61": "F129 1.83, F122 1.85, F112 1.93, F127 1.94", "Li60": "F132 1.81, F127 1.90, F126 1.90, F113 1.91"}, "gap_eV": {"r²SCAN+rVV10": 7.39, "HSE06-D3(BJ)": 8.46}, "dipole_e_Å": -0.04, "positions_Å": "Li57 5.30 8.70 13.92; Li59 4.14 6.78 11.80; Li60 2.19 7.95 13.91; Li61 3.00 4.86 13.92; F109 5.76 5.81 11.91; F121 6.83 7.66 14.01; F122 4.63 3.99 14.01; F123 7.63 4.69 14.00"}, {"state": "Li(NMe₂)", "formula": "LiC₂H₆N", "bonded_neighbours_Å": {"Li1": "N2 1.75"}, "bader_charges_e": {"Li1": 0.91, "N2": -1.38}, "homo_lumo_gap_eV": {"r²SCAN+rVV10": 2.32, "HSE06-D3(BJ)": 2.44}, "positions_Å": "Li1 9.07 9.32 9.68; N2 8.48 8.23 8.45; C3 7.96 8.62 7.17; C4 8.44 6.79 8.55; H5 7.97 9.71 7.05; H6 6.91 8.30 7.01; H7 8.53 8.20 6.32; H8 8.83 6.44 9.51; H9 9.03 6.29 7.76; H10 7.41 6.39 8.45"}, {"state": "LiF", "formula": "LiF", "bonded_neighbours_Å": {"Li1": "F2 1.57"}, "bader_charges_e": {"Li1": 0.93, "F2": -0.93}}, {"state": "Ga(NMe₂)₃", "formula": "GaC₆H₁₈N₃", "bonded_neighbours_Å": {"Ga1": "N11 1.81, N20 1.81, N2 1.81"}, "bader_charges_e": {"Ga1": 1.65, "N20": -1.27}}, {"state": "GaF(NMe₂)₂", "formula": "GaC₄H₁₂N₂F", "bonded_neighbours_Å": {"Ga1": "F2 1.76, N3 1.79, N12 1.79"}, "bader_charges_e": {"Ga1": 1.75, "F2": -0.75, "N12": -1.28}}]}, "run_times": ["r²SCAN+rVV10 relaxation in our DFT code, with the learned potential PET-MAD choosing the steps, 11 runs (148 to 158 atoms): 31 to 226 s each on 16 vCPUs (AMD EPYC, Intel Xeon).", "r²SCAN+rVV10 single point in our DFT code, with a search for lower electronic states, 11 runs (148 to 158 atoms): 37 to 159 s each on 16 vCPUs (AMD EPYC, Intel Xeon).", "search for low forms with the learned potential PET-MAD and D3(BJ), 5 runs (148 to 158 atoms): 1,585 to 4,570 s each on 16 vCPUs (AMD EPYC).", "search for low forms with the learned potential PET-MAD and D3(BJ) (150 atoms): 2,398 s on 32 vCPUs (AMD EPYC).", "rev-vdW-DF2 single point in our DFT code, with a search for lower electronic states, 4 runs (148 to 158 atoms): 28 to 34 s each on 16 vCPUs (AMD EPYC).", "RPBE single point in our DFT code, with a search for lower electronic states, 4 runs (148 to 158 atoms): 17 to 39 s each on 16 vCPUs (AMD EPYC, AMD EPYC 9755).", "HSE06-D3(BJ) single point in our DFT code, with a search for lower electronic states, 3 runs (148 to 150 atoms): 11 to 21 s each on one H200.", "ωB97M-V single point in our DFT code, with a search for lower electronic states, 3 runs (148 to 150 atoms): 18 to 25 s each on one H200.", "HSE06-D3(BJ) single point in our DFT code, with a search for lower electronic states (158 atoms): 17 s on one H100.", "ωB97M-V single point in our DFT code, with a search for lower electronic states (158 atoms): 22 s on one H100.", "search for a molecule's low forms with the learned potential OrbMol-v2, 6 runs (2 to 28 atoms): 12 to 105 s each on 8 vCPUs (AMD EPYC, Intel Xeon).", "r²SCAN+rVV10 relaxation of a molecule in our DFT code, with the learned potential OrbMol-v2 choosing the steps, 6 runs (2 to 28 atoms): 12 to 52 s each on 16 vCPUs (AMD EPYC, Intel Xeon).", "r²SCAN+rVV10 single point of a molecule in our DFT code, with a search for lower electronic states, 4 runs (2 to 10 atoms): 32 to 145 s each on 8 vCPUs (AMD EPYC, Intel Xeon).", "rev-vdW-DF2 single point of a molecule in our DFT code, with a search for lower electronic states, 4 runs (2 to 10 atoms): 18 to 40 s each on 8 vCPUs (AMD EPYC).", "RPBE single point of a molecule in our DFT code, with a search for lower electronic states, 4 runs (2 to 10 atoms): 9 to 25 s each on 8 vCPUs (AMD EPYC, Intel Xeon).", "HSE06-D3(BJ) single point of a molecule in our DFT code, with a search for lower electronic states, 4 runs (2 to 10 atoms): 18 to 47 s each on 8 vCPUs (AMD EPYC, Intel Xeon).", "ωB97M-V single point of a molecule in our DFT code, with a search for lower electronic states, 3 runs (2 to 10 atoms): 49 to 83 s each on 8 vCPUs (AMD EPYC).", "a run of our DFT code that needed more memory (10 atoms): 62 s on 8 vCPUs (AMD EPYC).", "ωB97M-V single point of a molecule in our DFT code, with a search for lower electronic states (10 atoms): 103 s on 16 vCPUs (AMD EPYC 9755).", "r²SCAN+rVV10 single point of a molecule in our DFT code, with a search for lower electronic states, 2 runs (20 to 28 atoms): 36 to 44 s each on 16 vCPUs (AMD EPYC).", "rev-vdW-DF2 single point of a molecule in our DFT code, with a search for lower electronic states, 2 runs (20 to 28 atoms): 24 s each on 16 vCPUs (AMD EPYC).", "RPBE single point of a molecule in our DFT code, with a search for lower electronic states, 2 runs (20 to 28 atoms): 15 to 16 s each on 16 vCPUs (AMD EPYC).", "HSE06-D3(BJ) single point of a molecule in our DFT code, with a search for lower electronic states, 2 runs (20 to 28 atoms): 13 to 15 s each on one H200.", "ωB97M-V single point of a molecule in our DFT code, with a search for lower electronic states, 2 runs (20 to 28 atoms): 17 to 29 s each on one H200.", "r²SCAN+rVV10 single point of the bulk crystal in our DFT code, with a search for lower electronic states (2 atoms): 3 s on 16 vCPUs (AMD EPYC).", "rev-vdW-DF2 single point of the bulk crystal in our DFT code, with a search for lower electronic states (2 atoms): 4 s on 16 vCPUs (AMD EPYC).", "RPBE single point of the bulk crystal in our DFT code, with a search for lower electronic states (2 atoms): 3 s on 16 vCPUs (AMD EPYC).", "HSE06-D3(BJ) single point of the bulk crystal in our DFT code, with a search for lower electronic states (2 atoms): 16 s on 16 vCPUs (AMD EPYC).", "ωB97M-V single point of the bulk crystal in our DFT code, with a search for lower electronic states (2 atoms): 17 s on one H200."]}